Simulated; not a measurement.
{"formula": "CsSbS2", "space_group": "P2_1/c", "property": "an insulator's quasiparticle gap, with spin–orbit coupling", "method": {"name": "G₀W₀ with spin–orbit coupling, starting from the crystal as relaxed in r²SCAN+rVV10", "program": "dft", "run_in": "G₀W₀ with spin–orbit coupling", "as_run": ["G₀W₀ from r²SCAN, by the DFT code, on the structure that r²SCAN+rVV10 relaxed in the DFT code, with the screening's full dependence on frequency and without phonons. Each band edge is then moved as spin–orbit coupling moves it in r²SCAN."], "by_quantity": ["band gap, least direct gap: G₀W₀ from r²SCAN, plus r²SCAN's shift by spin–orbit coupling"], "in_general": "One step of many-body perturbation theory corrects the band edges, usually r²SCAN's. With elements beyond Ni, each then moves as spin–orbit coupling moves it in r²SCAN. Excitons and phonons are left out. On 23 heavy-atom crystals it missed measured gaps by 0.2 eV on average and 0.9 at worst, mostly too wide. Beyond those, CsF's was 0.8 too narrow. Copper's filled d levels make gaps about 1 eV too narrow, probably partly because our basis is incomplete. The DFT code calculates the quasiparticle levels, and r²SCAN's with and without the coupling. Our own scripts extrapolate the first in plane waves and k-points, interpolate them onto the crystal's denser bands, and add the coupling's effect.", "caveats": ["No parameter was fitted to measurement, but r²SCAN is G₀W₀'s usual start here because it came nearest to measured gaps in tests, which may have included this crystal."]}, "notes": ["G₀W₀ from r²SCAN, by the DFT code, on the structure that r²SCAN+rVV10 relaxed in the DFT code, with the screening's full dependence on frequency and without phonons. Each band edge is then moved as spin–orbit coupling moves it in r²SCAN."], "caution": "Some of these results are doubtful; see the notes after them.", "values": {"band_gap_by_G₀W₀_plus_r²SCAN's_shift_by_spin–orbit_coupling_in_eV": 3.11, "least_direct_gap_by_G₀W₀_plus_r²SCAN's_shift_by_spin–orbit_coupling_in_eV": 3.26, "excess_of_the_least_direct_gap_over_the_band_gap_by_G₀W₀_plus_r²SCAN's_shift_by_spin–orbit_coupling_in_eV": 0.16}, "structure": {"cell": {"a": 7.539, "b": 9.802, "c": 7.121, "beta": 102.32}, "sites": [["Cs", "4e", 0.1564, 0.0688, 0.2896], ["Sb", "4e", 0.4059, 0.6675, 0.3617], ["S", "4e", 0.1849, 0.7452, 0.547], ["S", "4e", 0.3174, 0.0655, 0.8019]], "relaxed_in": "r²SCAN+rVV10", "starting_structure": "a measured one from the Crystallography Open Database"}, "notes_on_the_results": {"notes": ["Band gap in G₀W₀, with spin–orbit coupling: 3.11 eV, indirect, from a point near k = (0.02, 0, 0.38) to the zone-boundary point k = (0.5, 0, 0). The least direct gap is 3.26 eV, at a point near k = (0.5, 0.33, 0). Here k is in the reciprocal axes of the conventional cell. Without the coupling the band gap is 3.13 eV. The steps and the error that follow are of that gap.", "In r²SCAN without rVV10, G₀W₀'s two edge states lie 2.19 eV apart. With bare exact exchange in place of r²SCAN's exchange and correlation they would lie 8.1 eV apart, so screening takes back 5.0 eV. The quasiparticles' weights Z are 0.76 at the top and 0.79 at the bottom.", "Convergence: 16 k-points, with the screening and the empty bands cut off at 100 eV, give an unconverged 3.08 eV. Extrapolating the mesh, from 8 and 16 points, changes that by 0.00 eV. Extrapolating the basis, by runs with harder PAW files and cutoffs of up to 260 eV on a coarser mesh, and by a remainder that is fitted to higher cutoffs in small cells, changes it by +0.06 eV. An edge lies between the mesh's points, where the correction is interpolated. The numerical error is about ±0.05 eV, mostly from the basis."], "on_the_method": {"caveats": ["An edge lies between the mesh's points, where the correction is interpolated. The numerical error is about ±0.05 eV, mostly from the basis."], "uncertainty_of_the_calculation": {"band gap": "0.05 eV"}}}, "run_times": {"this_calculation": ["G₀W₀@r²SCAN quasiparticle energies with their ground state, 3 runs (16 atoms): from 39 s (2×2×2 k-mesh, 1,239 bands, 100 eV screening cutoff) to 98 s (16 k-points, 1,239 bands, 100 eV screening cutoff) on 16 vCPUs (Intel Xeon), summing to 3.8 min.", "G₀W₀@r²SCAN quasiparticle energies with their ground state, 2 runs (16 atoms, 2 k-points): 28 s (1,239 bands, 100 eV screening cutoff) and 99 s (1,340 bands, 105 eV screening cutoff) on 4 vCPUs (Intel Xeon).", "G₀W₀@r²SCAN quasiparticle energies with their ground state (16 atoms, 2 k-points, 4,978 bands, 260 eV screening cutoff): 4.7 min on 60 vCPUs (AMD EPYC).", "r²SCAN+rVV10 single point with band energies, 2 runs (16 atoms, 20 k-points): 8 s (bands at 5 k-points) and 10 s (bands at 2 k-points) on 4 vCPUs.", "r²SCAN single point (16 atoms, 20 k-points): 7 s on 4 vCPUs (AMD EPYC).", "r²SCAN single point (16 atoms, 90 k-points): 12 s on 16 vCPUs (Intel Xeon).", "r²SCAN single point with band energies, 2 runs (16 atoms, 20 k-points): 7 s (bands at 61 k-points) and 12 s (bands at 66 k-points) on 16 vCPUs.", "r²SCAN single point with band energies, 2 runs (16 atoms, 20 k-points): 7 s (bands at 4 k-points) and 11 s (bands at 15 k-points) on 4 vCPUs (AMD EPYC).", "r²SCAN+SOC single point with band energies (16 atoms, 20 k-points, with a search for the band edges over many further k-points): 33 s on 16 vCPUs (Intel Xeon).", "Together these used 6.2 vCPU-hours."]}}